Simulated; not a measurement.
{"series": "The I2 stacking fault on (0 0 0 1) in wurtzite Al(1−x)Sc(x)N", "what_changes": "the composition", "about": "These values are gathered from the members' own records, and the series may have further members that aren't given here. A pair of members is compared in the methods that have both. The methods disagree on it if two put it in opposite orders, each by more than any stated margin, and it's otherwise too close to tell if one is within that margin. Signs are counted likewise. A percentage is null where the mean size is within the margin. Agreement between methods doesn't show that they're right.", "quantities": [{"quantity": "the fault's energy, in mJ/m²", "methods_and_checks": ["r²SCAN relaxed a member in the DFT code, with plane waves and PAW, and any other functional is a single point on that structure, scaled to its own volume but for HSE06 and TASK. The changes from the pure host missed their check against six measured alloys, of Cu, Ag, Ni and Ge. All fell, as measured, but five fell too far, and the median error was 91% (19 mJ/m²). In Cu that can take the energy below zero, where the measured ones stay positive. The one semiconductor was GeSi, whose measured change is within its own error. Real alloys needn't be random."], "members": [{"member": "x = 0", "r2SCAN": 206.0, "HSE06": 226.0, "PBEsol": 190.0}, {"member": "x = 0.083", "note": "Its 3 quasirandom cells span 9.1 mJ/m².", "r2SCAN": 271.0, "HSE06": 294.0, "PBEsol": 256.0}, {"member": "x = 0.167", "note": "Its 3 quasirandom cells span 8.9 mJ/m².", "r2SCAN": 333.0, "HSE06": 357.0, "PBEsol": 321.0}, {"member": "x = 0.25", "note": "Its 3 quasirandom cells span 7.3 mJ/m².", "r2SCAN": 412.0, "HSE06": 439.0, "PBEsol": 405.0}, {"member": "x = 0.333", "note": "Its 3 quasirandom cells span 14.6 mJ/m². A relaxation ended before it had converged.", "r2SCAN": 503.0, "HSE06": 534.0, "PBEsol": 504.0}], "agreement": {"margin": 3.0, "all methods": {"on_each_member's_sign": {"agree": 5, "disagree": 0}, "on_each_pair's_order": {"agree": 10, "disagree": 0}}, "HSE06 against r2SCAN": {"on_each_member's_sign": {"agree": 5, "disagree": 0}, "on_each_pair's_order": {"agree": 10, "disagree": 0}, "mean_difference": 25.0, "mean_absolute_difference_as_percent_of_the_mean_size": 7.2, "mean_absolute_difference_in_changes_between_members_as_percent_of_their_mean_size": 3.5}, "PBEsol against r2SCAN": {"on_each_member's_sign": {"agree": 5, "disagree": 0}, "on_each_pair's_order": {"agree": 10, "disagree": 0}, "mean_difference": -9.8, "mean_absolute_difference_as_percent_of_the_mean_size": 3.0, "mean_absolute_difference_in_changes_between_members_as_percent_of_their_mean_size": 5.7}}}]}